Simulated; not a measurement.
{"formula": "Sc2Zr", "space_group": "Cmcm", "property": "magnetic ground state among collinear orders", "method": {"name": "r²SCAN", "program": "dft", "known_error": "On metals with no moment on V to Ni or in an f shell in our tests, it told rightly whether a magnet has a net moment or is an antiferromagnet in 4 of 7, gave moments to 7 of 18 that have no magnetic order, and made weak magnets' moments several times too large. Its competing phases and elements may have used any of our builds. Put on one zero, their energies agreed within 0.13 meV per atom in nine of ten, but about one magnetic run in fifty ended in another state."}, "notes": ["The moments are spins alone, and a site's is that within a sphere whose radius is about 0.4 of its atom's shortest bond."], "caution": "Some of these results are doubtful; see the notes after them.", "values": {"magnetic_order": "ferromagnetic", "kind_of_order_is_decided_in_this_method": false, "net_moment_μB_per_formula_unit": 0.6, "magnetisation_T": 0.097, "site_moments_μB": {"Sc": 0.06, "Zr": 0.25}, "spin_polarisation_at_fermi_level_percent": -32, "list_of_orders": [{"order": "spins opposed in all of the Zr–Zr pairs at 3.15 Å and all at 4.63 Å", "energy_meV_per_magnetic_atom": -0.2}, {"order": "parallel spins", "energy_meV_per_magnetic_atom": 0}, {"order": "spins opposed in all of the Zr–Zr pairs at 3.15 Å and none at 4.63 Å", "energy_meV_per_magnetic_atom": 4.3}, {"order": "no moments", "energy_meV_per_magnetic_atom": 7.8}]}, "structure": {"cell": {"a": 9.962, "b": 5.697, "c": 5.111}, "sites": [["Sc", "8g", 0.1636, 0.1695, 0.25], ["Zr", "4c", 0, 0.6609, 0.25]], "relaxed_in": "r²SCAN", "starting_structure": "a calculated one from the Alexandria database"}, "ground_state": {"method": "r²SCAN", "program": "dft", "energy_above_hull_meV_per_atom": 23}, "notes_on_the_results": {"notes": ["By their coarse meshes of k-points, the list's energies can be several meV off.", "The polarisation is averaged over about 0.1 eV, and is negative since it favours the minority spin.", "Another structure of this formula, one from the Materials Project in space group C2/m, lies 18 meV per atom below the crystal.", "The magnetic order is undecided, since the lowest states are too close to rank with confidence. One of them has opposed spins and no net moment, and the values are for another. DFT often gives a metal weak moments that the real one lacks, so this one's may not be real.", "No state is clearly lower than this one, of those found from ten collinear starts. The list's distances and energies, per Zr, are from rougher runs with fewer k-points, on the structure relaxed from parallel spins. With the full k-points, and relaxed only where that promised a gain, the best other state lies 0.1 meV per Zr lower. That is so slight that parallel spins are shown by convention."]}}